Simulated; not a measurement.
{"formula": "RhSeF", "space_group": "P3m1", "property": "band gap under pressure", "method": {"name": "r²SCAN+rVV10, from cells of slightly less and more volume with the shape and atoms relaxed, at 0 K", "program": "dft", "known_error": "In our tests of r²SCAN on nine mostly stiff crystals without moments, the gap's dE/d ln V was on average 1.0 eV from the measured one and its dE/dP 7 meV per GPa, though a soft crystal's error per GPa can be many times that."}, "notes": ["Its molecules, chains or layers are only weakly bound to one another, so the modulus, and any slope per GPa, is rough."], "caution": "Some of these results are doubtful; see the notes after them.", "structure": {"cell": {"a": 3.394, "c": 4.834}, "sites": [["Rh", "1a", 0, 0, 0], ["Se", "1b", "1/3", "2/3", 0.2677], ["F", "1c", "2/3", "1/3", 0.7602]], "relaxed_in": "r²SCAN+rVV10", "starting_structure": "a calculated one from the Open Quantum Materials Database"}, "values": {"gap_slope_with_pressure_meV_per_GPa": -64.5, "gap_slope_with_log_volume_eV": 3.06, "least_direct_gap_slope_with_log_volume_eV": 0.42, "hydrostatic_bulk_modulus_GPa": 47.5}, "ground_state": {"method": "r²SCAN+rVV10", "program": "dft", "energy_above_hull_meV_per_atom": 0, "band_gap_eV": 1.0, "magnetic_order": "none"}, "notes_on_the_results": {"notes": ["With 2% less and more volume (steps of 0.02 in ln V), and the shape and atoms relaxed, the pressure changes by +1.05 and −0.85 GPa, which is a bulk modulus of 47.5 GPa. Each 1% of volume changes a by 0.09% and c by 0.83%.", "The r²SCAN+rVV10 gap changes by −63 meV when squeezed and by +60 meV when stretched, so dE/d ln V is 3.06 eV and dE/dP is −64.5 meV per GPa.", "The least direct gap changes by −7 meV when squeezed and by +10 meV when stretched, so its dE/d ln V is 0.42 eV and its dE/dP is −8.8 meV per GPa.", "A slope of under 1 eV in the volume is within the method's error, so even its sign is unsure.", "The remaining notes are on the crystal's structure and ground state.", "In our tests on compounds of Rh, Ir, Pd, Pt or Au with oxygen or a halogen, so narrow a gap in r²SCAN+rVV10 was typically 45 to 65% narrower than HSE06's, which may itself be too wide."]}, "run_times": {"this_property": ["r²SCAN+rVV10 relaxation in a fixed cell, 5 runs (3 atoms, 972 k-points): from 6 s (1 step) to 16 s (4 steps) on 4 vCPUs (AMD EPYC), summing to 63 s.", "r²SCAN+rVV10 single point with band energies, 3 runs (3 atoms, bands at 71 k-points): from 10 s (486 k-points) to 10 s (240 k-points) on 4 vCPUs (AMD EPYC), summing to 30 s.", "Together these used 6.2 vCPU-minutes."]}}